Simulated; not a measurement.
{"material": "amorphous Zr₈₀Zn₂₀", "family": "amorphous metals", "design": {"base": "Zr", "second": "Zn", "second_percent": 20, "third": null, "third_percent": 0, "fourth": null, "fourth_percent": 0}, "nominal_atomic_percent": {"Zn": 20.0, "Zr": 80.0}, "method": "One cell of this glass, which learned potentials quenched from the melt and DFT then relaxed. One cell's values scatter about the glass's. So fast a quench leaves more disorder than a real glass has, and the composition may really crystallise or unmix. VASP then calculated the cells in r²SCAN at one k-point, without spin. A cell counts as relaxed if no force is over 0.15 eV/Å. For the moduli, our DFT code relaxed the atoms of this cell further, to a tolerance of 0.01 eV/Å, in r²SCAN at one k-point, at VASP's volume and with spin treated as in VASP. No atom moved by more than 0.06 Å. Our DFT code then relaxed the atoms again under each of six strains, at ±1%. A cell gives no moduli if an atom then moves by over 0.15 Å. One k-point is coarse for a metal, so a finer mesh could move the moduli either way. The moduli are Voigt's averages, an upper bound. Neighbours are counted within the mean of their solid-angle shells, and their means are over the atoms. The mean bond length averages each kind of bond's median. The formation energy is from the elements' crystals and molecules, whose runs had their own cutoff and k-meshes, with no correction.", "check_against_measurements": {"summary": "Against measurements on amorphous metals, this method's mean error, and its root-mean-square error in a change, were: density 3% high and 9% (31 cases); Young's modulus 9% low and 17% (58 cases, and 2 with no value). Over amorphous materials of all sorts, they were 1% high and 2% for 50 bond lengths, and 1% high and 13% for 53 coordination numbers. No formation energy or thermal conductivity was compared. Magnetisations were compared almost only for alloys rich in Fe, Co and Ni. The spins start parallel, so a dilute alloy can keep a moment here and really be no ferromagnet, as Co₄₅Y₅₅ did, with 0.12 T. Moduli for which DFT relaxed the atoms under strain, as here, weren't compared with measurements. In those that were, a learned potential proposed how the atoms shift, which relaxes them less fully, and so gives stiffer values. So this record's method is probably further below measured moduli, on average, than that comparison shows.", "properties": {"density": {"bar": "missed, with an error in a change of 9%, against a bar of 5.5% and 80% for predicting no change", "least_change_taken_as_resolved": "10%"}, "Young's modulus": {"bar": "unchecked", "least_change_taken_as_resolved": "22%"}}}, "atoms_in_the_cell": {"Zn": 20, "Zr": 80}, "density_g_per_cm3": 6.681, "youngs_modulus_gpa": 63.606, "mean_coordination": 12.28, "mean_bond_length_angstrom": 3.114, "formation_energy_ev_per_atom": -0.011, "bulk_modulus_gpa": 93.523, "shear_modulus_gpa": 22.935, "failures": [], "structure_from_the_learned_potential": {"cubic_cell_side_angstrom": 12.903, "positions_angstrom": {"Zn": [[6.639, 1.827, 11.606], [10.194, 0.66, 7.812], [12.192, 9.175, 1.931], [10.057, 4.171, 12.378], [12.892, 7.124, 3.279], [4.007, 10.47, 8.154], [4.912, 3.944, 11.312], [1.345, 2.661, 12.597], [10.699, 11.289, 0.569], [4.366, 0.535, 1.645], [1.749, 9.808, 1.886], [4.697, 9.814, 2.351], [2.192, 11.145, 6.446], [12.243, 0.405, 0.165], [8.094, 11.398, 1.241], [5.572, 7.426, 3.348], [5.337, 7.953, 7.917], [0.502, 3.24, 4.386], [8.566, 1.302, 9.766], [7.819, 12.438, 11.512]], "Zr": [[0.964, 5.705, 8.537], [5.805, 12.546, 9.536], [9.743, 0.398, 2.519], [11.012, 1.595, 4.998], [2.333, 12.171, 0.511], [7.641, 9.52, 3.755], [10.286, 7.649, 4.197], [0.94, 0.418, 10.771], [1.21, 0.541, 5.293], [2.218, 8.325, 7.169], [3.669, 8.953, 12.773], [2.354, 3.205, 6.674], [3.077, 0.706, 8.527], [11.044, 12.203, 10.448], [6.913, 5.429, 7.976], [11.844, 11.397, 6.658], [0.333, 10.486, 12.111], [0.597, 7.93, 10.296], [5.54, 11.55, 0.017], [5.977, 4.443, 3.173], [2.646, 5.463, 11.501], [4.567, 12.564, 6.177], [6.23, 12.058, 3.545], [1.644, 1.658, 2.389], [2.814, 7.59, 3.286], [8.893, 12.219, 5.536], [8.104, 6.461, 2.504], [8.252, 4.654, 5.143], [1.151, 4.85, 1.803], [8.703, 6.784, 12.106], [9.511, 1.406, 12.593], [1.156, 5.942, 5.461], [8.195, 4.138, 10.377], [7.246, 7.404, 5.665], [10.701, 10.692, 3.863], [8.665, 11.356, 8.813], [4.5, 9.479, 5.228], [3.864, 1.232, 11.507], [6.656, 10.418, 6.957], [9.18, 3.196, 7.606], [11.295, 2.563, 10.198], [3.007, 11.705, 3.594], [11.818, 2.858, 1.558], [9.491, 8.873, 1.448], [0.002, 12.051, 2.637], [11.16, 4.759, 4.166], [11.058, 6.048, 1.389], [4.301, 6.273, 5.785], [8.786, 9.941, 11.586], [6.557, 8.5, 0.672], [5.864, 6.566, 10.875], [9.122, 3.479, 2.196], [7.637, 1.863, 4.43], [10.975, 9.286, 9.231], [1.774, 3.1, 9.768], [5.634, 2.642, 9.032], [3.107, 4.315, 3.798], [8.19, 8.028, 9.064], [3.41, 8.036, 9.905], [4.464, 6.157, 0.935], [12.23, 7.964, 6.775], [1.075, 7.445, 0.445], [6.997, 4.384, 0.212], [9.86, 6.198, 6.983], [3.916, 5.152, 8.64], [0.84, 10.823, 8.895], [0.011, 1.012, 7.994], [11.272, 8.202, 12.025], [3.197, 11.184, 10.771], [12.099, 3.852, 7.068], [12.673, 5.036, 11.833], [5.439, 3.448, 6.187], [6.947, 1.396, 1.491], [10.764, 5.887, 9.705], [3.997, 3.218, 1.047], [9.507, 9.382, 6.476], [5.931, 9.681, 10.456], [0.696, 9.602, 4.573], [4.31, 1.694, 4.076], [7.172, 0.902, 7.209]]}}, "structure_relaxed_by_dft": {"cubic_cell_side_angstrom": 12.885, "positions_angstrom": {"Zn": [[6.608, 1.853, 11.506], [10.099, 0.566, 7.896], [12.082, 9.161, 1.919], [10.06, 4.149, 12.366], [0.02, 7.136, 3.265], [4.039, 10.462, 8.169], [4.91, 3.938, 11.312], [1.366, 2.611, 12.59], [10.706, 11.227, 0.639], [4.352, 0.493, 1.671], [1.596, 9.839, 1.921], [4.834, 9.841, 2.387], [2.304, 11.062, 6.415], [12.227, 0.328, 0.194], [7.996, 11.385, 1.237], [5.606, 7.454, 3.266], [5.345, 7.906, 7.945], [0.523, 3.231, 4.381], [8.495, 1.298, 9.71], [7.661, 12.415, 11.502]], "Zr": [[0.939, 5.638, 8.568], [5.831, 12.623, 9.393], [9.664, 0.344, 2.546], [11.029, 1.588, 5.019], [2.257, 12.151, 0.529], [7.62, 9.536, 3.829], [10.252, 7.657, 4.221], [0.851, 0.37, 10.716], [1.312, 0.527, 5.342], [2.262, 8.281, 7.255], [3.566, 8.992, 0.03], [2.379, 3.181, 6.646], [2.985, 0.6, 8.466], [11.028, 12.054, 10.326], [6.993, 5.256, 7.888], [11.821, 11.466, 6.644], [0.293, 10.45, 12.069], [0.631, 7.901, 10.291], [5.418, 11.509, 0.037], [5.989, 4.546, 3.058], [2.626, 5.372, 11.475], [4.616, 12.691, 6.155], [6.329, 12.136, 3.575], [1.642, 1.617, 2.403], [2.841, 7.67, 3.225], [8.829, 12.285, 5.683], [8.155, 6.435, 2.493], [8.283, 4.644, 5.087], [1.1, 4.802, 1.833], [8.758, 6.746, 12.06], [9.504, 1.316, 12.522], [1.156, 5.924, 5.454], [8.172, 4.093, 10.316], [7.248, 7.399, 5.687], [10.594, 10.665, 3.911], [8.533, 11.265, 8.948], [4.519, 9.472, 5.236], [3.852, 1.167, 11.492], [6.682, 10.346, 6.943], [9.447, 3.224, 7.551], [11.25, 2.54, 10.25], [3.021, 11.659, 3.56], [11.798, 2.827, 1.513], [9.337, 8.849, 1.457], [12.834, 12.047, 2.765], [11.143, 4.736, 4.195], [11.115, 6.018, 1.395], [4.249, 6.374, 5.689], [8.829, 9.955, 11.658], [6.501, 8.46, 0.49], [5.943, 6.507, 10.77], [9.155, 3.47, 2.166], [7.71, 1.883, 4.356], [10.987, 9.034, 9.273], [1.805, 3.037, 9.718], [5.394, 2.65, 8.976], [3.109, 4.347, 3.758], [8.156, 8.044, 9.05], [3.462, 8.007, 10.05], [4.46, 6.152, 0.832], [12.227, 7.974, 6.783], [1.099, 7.444, 0.454], [7.016, 4.378, 0.182], [9.832, 6.245, 6.988], [3.916, 5.275, 8.551], [0.786, 10.791, 8.811], [12.807, 1.082, 7.987], [11.285, 8.164, 12.095], [3.123, 11.122, 10.79], [12.136, 3.915, 7.025], [12.719, 5.0, 11.841], [5.343, 3.627, 6.085], [6.949, 1.4, 1.39], [10.76, 5.738, 9.729], [4.033, 3.162, 1.06], [9.519, 9.418, 6.593], [5.996, 9.795, 10.333], [0.665, 9.591, 4.636], [4.376, 1.768, 4.045], [7.14, 1.292, 7.092]]}}, "run_times": ["tight r²SCAN relaxation in our DFT code, 6 runs (100 atoms): 41 to 103 s each on 16 vCPUs (AMD EPYC, Intel Xeon).", "r²SCAN relaxations in our DFT code at a strain of each sign, 29 runs (100 atoms): 59 to 244 s each on 16 vCPUs (AMD EPYC, Intel Xeon)."]}